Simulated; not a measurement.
{"formula": "GeSb", "space_group": "C2/m", "property": "band gap", "method": {"name": "HSE06, without phonons or spin–orbit coupling, but for the values that name the coupling", "program": "dft"}, "notes": ["HSE06's band edges were sought on its k-mesh, at points where the ground state's bands lie at or near their edges, and where its own levels pointed to a narrower gap. So a place that symmetry doesn't fix is usually taken from those bands, and is only rough.", "The change that spin–orbit coupling makes to the gap is from HSE06 made self-consistent with it.", "Coordinates of k are in the reciprocal axes of the conventional cell."], "caution": "The crystal's structure or ground state is in some doubt; see the notes after the results.", "structure": {"cell": {"a": 16.386, "b": 4.131, "c": 10.156, "beta": 100.24}, "sites": [["Ge", "4i", 0.0643, 0, 0.0836], ["Ge", "4i", 0.2602, 0, 0.7117], ["Ge", "4i", 0.3724, 0, 0.5821], ["Sb", "4i", 0.0288, 0, 0.332], ["Sb", "4i", 0.3408, 0, 0.9622], ["Sb", "4i", 0.3441, 0, 0.316]], "relaxed_in": "r²SCAN+rVV10", "starting_structure": "a calculated one from the Alexandria database"}, "values": {"band_gap_eV": 0.41, "gap_type": "indirect", "valence_top_at": "near k = (0.9, 0.07, 0.29)", "conduction_bottom_at": "near k = (0, 0.47, 0.5)", "least_direct_gap_eV": 0.6, "least_direct_gap_at": "near k = (1.03, 0.01, −0.26)", "band_gap_with_spin_orbit_eV": 0.41, "least_direct_gap_with_spin_orbit_eV": 0.58}, "ground_state": {"method": "r²SCAN+rVV10", "program": "dft", "energy_above_hull_meV_per_atom": 53, "band_gap_eV": 0.21, "band_gap_with_spin_orbit_eV": 0.21, "magnetic_order": "none"}, "notes_on_the_results": {"notes": ["The remaining notes are on the crystal's structure and ground state.", "Learned potentials relaxed some other structures of this formula and put them higher, and DFT didn't calculate them, so one may still be lower."], "on_the_method": {"known_error": "In our tests on 27 semiconductors to which it gave under 1 eV, HSE06 missed the measured gap by 0.2 eV on average."}}, "run_times": {"this_property": ["HSE06 single point with band energies, 4 runs (12 atoms): from 22 s (15 k-points, bands at 3 k-points) to 70 s (60 k-points, bands at 17 k-points) on 16 vCPUs (AMD EPYC), summing to 3.5 min.", "HSE06+SOC single point with band energies (12 atoms, 15 k-points, bands at 3 k-points): 99 s on 32 vCPUs (AMD EPYC).", "Together these used 1.8 vCPU-hours."]}}